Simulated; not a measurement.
{"formula": "CaCO3", "space_group": "Pnma", "property": "relaxed structure and ground state", "method": {"name": "PBE+D3", "program": "dft", "in_general": "The crystal is relaxed with density functional theory in a plane-wave PAW code, using PBE+D3, with spin. That is PBE, a GGA functional, with the D3(BJ) correction for dispersion forces. DFT starts from a learned potential's guess (PET-MAD or PET-OMat) where that lies near the starting structure, and from the starting structure too where the guess goes far. A few collinear magnetic orders are tried wherever a moment survives, and the relaxation keeps the starting symmetry unless such an order lowers it. All this is at 0 K, for perfectly ordered crystals, without zero-point energy, spin–orbit coupling or a Hubbard U."}, "structure": {"cell": {"a": 5.726, "b": 4.974, "c": 7.95}, "sites": [["Ca", "4c", 0.2403, 0.25, 0.085], ["C", "4c", 0.086, 0.25, 0.7372], ["O", "4c", 0.0966, 0.25, 0.5756], ["O", "8d", 0.0883, 0.0253, 0.8196]], "relaxed_in": "PBE+D3", "starting_structure": "a measured one from the Crystallography Open Database", "before_relaxation": {"space_group": "Pnma", "cell": {"a": 5.743, "b": 4.962, "c": 7.969}, "sites": [["Ca", "4c", 0.2401, 0.25, 0.085], ["C", "4c", 0.0824, 0.25, 0.7381], ["O", "4c", 0.0945, 0.25, 0.5776], ["O", "8d", 0.0873, 0.025, 0.8199]]}}, "values": {"volume_Å3_per_atom": 11.32, "density_g_per_cm3": 2.94, "formation_energy_eV_per_atom": -2.323, "band_gap_eV": 4.23, "least_direct_gap_eV": 4.23, "magnetic_order": "none"}, "measured": ["Measured at an unlisted temperature: a = 5.743 Å, b = 4.962 Å and c = 7.969 Å (Caspi et al., Acta Crystallographica B, 2005; COD 2100187). The relaxed volume is 0.3% smaller. In the measured cell, the relaxed fractional coordinates put every atom within 0.03 Å of its measured place."], "notes_on_the_results": {"notes": ["Relaxed CaCO₃: space group Pnma, 20 atoms in the primitive cell, 11.32 Å³ per atom, 2.94 g/cm³", "Neighbours: Ca has 9 O at 2.41 to 2.66 Å. C has 3 O (1 at 1.29 and 2 at 1.30 Å). O1 has 1 C at 1.29 Å and 3 Ca (1 at 2.41 and 2 at 2.66 Å). O2 has 1 C at 1.30 Å and 3 Ca (1 at 2.45, 1 at 2.51 and 1 at 2.54 Å). The shortest Ca–C distance is 2.90 Å and Ca–Ca 3.88 Å.", "Formation energy: −2.323 eV per atom, from fcc Ca (space group Fm-3m), graphite (space group P6_3/mmc) and O₂ molecules.", "Magnetism: no moments survive from a start with parallel spins.", "Band gap (PBE+D3): 4.23 eV, direct, at Γ. The valence bands are as high at a point near k = (0.33, 0, 0), to within 0.01 eV. Here k is in the reciprocal axes of the conventional cell."]}, "run_times": {"this_calculation": ["PBE+D3 single point, 2 runs (20 atoms): 6 s (180 k-points) and 10 s (54 k-points, spin-polarised) on 4 vCPUs (AMD EPYC).", "PBE+D3 relaxation (20 atoms, 54 k-points, 7 steps): 22 s on 4 vCPUs (AMD EPYC).", "PBE+D3 single point with band energies, 2 runs (20 atoms, 54 k-points): 5 s (bands at 11 k-points) and 11 s (bands at 72 k-points) on 4 vCPUs (AMD EPYC).", "s-dftd3, D3 dispersion energies at several volumes (20 atoms): 1 s on 4 vCPUs (Intel Xeon).", "Together these used 3.7 vCPU-minutes."]}}